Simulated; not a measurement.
{"formula": "KIrF6", "space_group": "R-3", "property": "lattice thermal conductivity", "of": {"temperature_K": 300}, "method": {"name": "harmonic phonons by finite displacements in r²SCAN", "program": "Our DFT code for the forces and phonopy 4.13 for the interpolation, with our own scripts for the force constants and sums", "known_error": "In our tests of r²SCAN, 11 of 136 crystals with a measured structure had an imaginary mode, and in 7 crystals whose lowest mode was at 20i to 73i cm⁻¹, VASP's lay within 9 cm⁻¹ of it."}, "notes": ["Its magnetic state has less symmetry than its space group, as has any distortion that comes with it, which can split modes, and where it makes two kinds of one named point, the softer is listed.", "Wavevectors q are in the reciprocal axes of the conventional cell. After ≡ comes the shortest equivalent one.", "The values leave out spin–orbit coupling.", "The remaining notes are on the crystal's structure and ground state.", "The magnetic orders were compared without spin–orbit coupling, which is strong on Ir, and can change which is lowest.", "r²SCAN can choose the wrong magnetic order, or give one to a crystal that really has none."], "caution": "The crystal's structure or ground state is in some doubt; see the notes after the results.", "structure": {"cell": {"a": 7.437, "c": 7.307}, "sites": [["K", "3a", 0, 0, 0], ["Ir", "3b", 0, 0, 0.5], ["F", "18f", 0.0632, 0.2295, 0.6524]], "relaxed_in": "r²SCAN", "starting_structure": "a calculated one from the Materials Cloud three-dimensional crystals database, as copied in the data set Massive Atomic Diversity"}, "values": {"conductivity_W_per_m_K": null}, "ground_state": {"method": "r²SCAN", "program": "our DFT code", "energy_above_hull_meV_per_atom": 0, "magnetic_order": "antiferromagnetic"}, "notes_on_the_results": {"notes": ["No conductivity was calculated, since the Boltzmann equation needs every phonon to be real.", "There are imaginary modes at 1 of the 8 wavevectors that were calculated. The lowest calculated mode is 25i cm⁻¹ at q = (0, 0, 3/2) ≡ (0, 1, 1/2). It has 55% of its kinetic energy on F and 45% on K. K moves furthest. So the crystal would probably distort at 0 K, unless zero-point motion prevents it. Heat can make such a structure stable, which harmonic phonons can't show.", "The remaining notes are on the crystal's structure and ground state.", "In its magnetic order, a distortion strains the crystal by up to 1.6% and shifts atoms by up to 0.04 Å, which is averaged out in the structure that is given.", "Without a U, the gap in r²SCAN of a compound with moments on an open d shell can be several times too narrow.", "By the formula's charges, its Ir has four 5d electrons, and in an octahedron spin–orbit coupling usually leaves such an ion with no moment (J = 0). So the real crystal may well have no moments on Ir, and no order of them. In our tests K₂OsBr₆ and Ba₂YIrO₆ kept their moments even with the coupling, though both are really non-magnetic (Warzanowski et al., doi:10.1103/PhysRevB.108.125120, 2023; and Hammerath et al., arXiv:1707.06027, 2017)."]}, "run_times": {"this_property": ["Our DFT code, r²SCAN single point, 124 runs (spin-polarised): from 23 s (16 atoms, 256 k-points) to 97 s (32 atoms, 128 k-points) on 16 vCPUs (AMD EPYC), summing to 2.0 h.", "Our DFT code, PBEsol+U single point, 4 runs (16 atoms, spin-polarised): from 10 s (24 k-points, light settings) to 16 s (48 k-points) on 4 vCPUs (AMD EPYC), summing to 52 s.", "Our DFT code, PBEsol+U single point, 2 runs (16 atoms, spin-polarised): 15 s (160 k-points) and 16 s (192 k-points) on 16 vCPUs (AMD EPYC).", "Our DFT code, PBEsol+U search for the lowest filling of the orbitals, 2 runs (16 atoms, 12 k-points, spin-polarised, light settings): 9 to 42 s each on 4 vCPUs (AMD EPYC).", "Our DFT code, PBEsol+U relaxation (16 atoms, 80 k-points, spin-polarised, 9 steps): 22 s on 16 vCPUs (AMD EPYC).", "Our DFT code, PBEsol+U single point with band energies, 2 runs (16 atoms, 160 k-points, spin-polarised): 20 s (bands at 82 k-points) and 26 s (bands at 281 k-points) on 16 vCPUs (AMD EPYC).", "Our DFT code, PBEsol+U DFPT permittivity and Born charges with their ground state (16 atoms, 160 k-points, further k-points of its own for the field's response, spin-polarised): 2.2 min on 16 vCPUs (AMD EPYC).", "phonopy, phonon spectrum and thermal properties from given force constants (8 atoms): 5 s on 4 vCPUs (AMD EPYC).", "phonopy, phonon density of states from given force constants (8 atoms): 3 s on 4 vCPUs (AMD EPYC).", "Together these used 34 vCPU-hours."]}}